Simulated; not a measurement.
{"formula": "Ta2VCo9", "space_group": "P4/mmm", "property": "plasma frequency and Fermi velocity", "method": {"name": "r²SCAN", "program": "The DFT code and BoltzTraP2 26.3.1", "known_error": "In our tests on 28 metals, its plasma frequencies missed the measured ones by 13% in the median and were mostly too high, most of all in the magnets Fe and FeSn, at 1.7 and 2.6 times the measured."}, "notes": ["BoltzTraP2 interpolated the bands from 355 irreducible k-points. The sums over the Fermi surface are at 300 K, without spin–orbit coupling. The plasma frequency is Drude's, unscreened. All electrons are taken to have one mean free path λ, which isn't calculated. Correlations that make electrons heavier are left out.", "These are the figures of the magnetic order that is given, and can change much with that order.", "The remaining notes are on the crystal's structure and ground state.", "r²SCAN puts the magnetic metals Cr, Fe and Co too low in energy beside many of their compounds, so one that has been made can seem unstable, most of all where that element is among its competing phases.", "r²SCAN can give a metal moments that are too large, or that the real one lacks, and can choose the wrong order."], "values": {"plasma_frequency_eV": 3.55, "rms_fermi_velocity_1e5_m_per_s": 3.18, "resistivity_times_mean_free_path_1e-16_ohm_m2": 14.4, "lowest_plasma_frequency_eV": 2.86, "highest_plasma_frequency_eV": 3.85, "resistivity_times_mean_free_path_along_best_axis_1e-16_ohm_m2": 11.6, "resistivity_times_mean_free_path_along_worst_axis_1e-16_ohm_m2": 27.5, "spin_polarisation_of_current_percent": -34}, "structure": {"cell": {"a": 3.595, "c": 10.704}, "sites": [["Ta", "2g", 0, 0, 0.3318], ["V", "1a", 0, 0, 0], ["Co", "1c", 0.5, 0.5, 0], ["Co", "2e", 0, 0.5, 0.5], ["Co", "2h", 0.5, 0.5, 0.3286], ["Co", "4i", 0, 0.5, 0.1569]], "relaxed_in": "r²SCAN", "starting_structure": "a calculated one from the Alexandria database"}, "ground_state": {"method": "r²SCAN", "program": "dft", "energy_above_hull_meV_per_atom": 33, "magnetic_order": "ferrimagnetic"}, "notes_on_the_results": {"notes": ["The plasma frequency is 3.85 eV in the ab plane and 2.86 along c, with a root mean square of 3.55.", "The resistivity times λ is 11.6 × 10⁻¹⁶ Ω m² in the ab plane and 27.5 along c, with a harmonic mean of 14.4.", "The mean plasma frequency is 2.04 eV for the majority spin and 2.91 eV for the minority spin, which add in squares. In these sums the two spins have 0.03 and 0.52 states per eV and atom, with root-mean-square velocities of 8.25 and 2.67 × 10⁵ m/s. With one relaxation time, the current's spin polarisation is 34%, in favour of the minority spin."]}, "run_times": {"this_property": ["r²SCAN single point with band energies, 5 runs (12 atoms, 600 k-points, spin-polarised): from 15 s (bands at 60 k-points) to 53 s (bands at 320 k-points) on 16 vCPUs (AMD EPYC), summing to 2.7 min.", "BoltzTraP2, band interpolation and Boltzmann transport, 3 runs (12 atoms): from 14 s (27 bands, 355 irreducible k-points) to 17 s (24 bands, 156 irreducible k-points) on 4 vCPUs (AMD EPYC), summing to 46 s.", "Together these used 46 vCPU-minutes."]}}